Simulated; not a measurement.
{"formula": "BaMn2As2", "space_group": "I4/mmm", "property": "sound speeds, the Debye temperature, and rough estimates of the thermal conductivity", "method": {"name": "Christoffel's equation for sound, starting from the crystal as relaxed in r²SCAN", "program": "dft", "run_in": "r²SCAN", "by_quantity": ["Debye temperature, longitudinal speed of sound, transverse speed of sound: r²SCAN, from the elastic constants"], "in_general": "The elastic constants, from strained cells in the ground state's own method, give the speeds and the Debye temperature. Cahill's model gives the conductivity of a glass, and Slack's formula a rough one for the crystal, with no scattering calculated and the anharmonicity guessed from Poisson's ratio. In our test on 51 measured crystals, with r²SCAN's elastic constants, Slack's was typically off by a factor of 2.6, either way. The ground state's own program gives the stresses. Our own scripts fit the elastic constants to them, and apply the published formulas."}, "structure": {"cell": {"a": 4.162, "c": 13.491}, "sites": [["Ba", "2a", 0, 0, 0], ["Mn", "4d", 0, 0.5, 0.25], ["As", "4e", 0, 0, 0.3593]], "relaxed_in": "r²SCAN", "starting_structure": "a calculated one from the Materials Project"}, "values": {"longitudinal_sound_speed_of_a_polycrystal_in_km/s": 3.98, "shear_sound_speed_of_a_polycrystal_in_km/s": 2.29, "Debye_mean_of_the_sound_speeds_in_km/s": 2.52, "highest_sound_speed_in_any_direction_in_km/s": 4.42, "lowest_sound_speed_in_any_direction_in_km/s": 2.03, "acoustic_impedance_of_a_polycrystal_in_MRayl": 22.5, "Debye_temperature_from_the_elastic_constants_in_K": 263, "least_lattice_thermal_conductivity_at_300_K_by_Cahill's_model_in_W/(m_K)": 0.56, "lattice_thermal_conductivity_at_300_K_by_Slack's_formula_in_W/(m_K)": 6.6}, "notes_on_the_results": {"notes": ["Sound, from the elastic constants by the DFT code's r²SCAN: in a polycrystal 3.98 km/s lengthwise and 2.29 in shear, from a bulk modulus of 49.9 GPa, a shear modulus of 29.7 GPa and a density of 5.64 g/cm³. Its acoustic impedance is 22.5 MRayl.", "The three waves' speeds in km/s are 4.42, 2.37 and 2.03 along a; 3.78, 2.03 and 2.03 along c. Over all directions they range from 2.03 to 4.42.", "Debye temperature: 263 K, from a mean speed of 2.52 km/s, which is over the single crystal's directions and weights the slowest waves most.", "Cahill's model gives 0.56 W/(m K) at 300 K for the conductivity that its lattice would have as a glass, which is roughly the least that it could have.", "Slack's formula gives 6.6 W/(m K) at 300 K, for 5 atoms in the primitive cell and a Grüneisen parameter of 1.51, which is only guessed from Poisson's ratio, 0.25. No scattering of phonons was calculated."]}, "run_times": {"this_calculation": ["r²SCAN relaxation in a fixed cell for the elastic constants, 5 runs (5 atoms, 512 k-points, spin-polarised): from 11 s (2 steps) to 36 s (4 steps) on 16 vCPUs (AMD EPYC), summing to 2.1 min."]}}